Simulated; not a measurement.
{"formula": "InNbO4", "space_group": "Cmmm", "property": "relaxed structure and formation energy", "method": {"name": "r²SCAN", "program": "dft", "known_error": "On oxides and halides in our tests, it missed measured formation enthalpies by 0.07 eV per atom and volumes by 1% on average. Its competing phases and elements may have used any of our builds. Put on one zero, their energies agreed within 0.13 meV per atom in nine of ten, but about one magnetic run in fifty ended in another state."}, "notes": ["A learned potential took the relaxation's first steps, and DFT finished it. No distortion of lower symmetry was looked for, except any that an order of spins or orbitals brings, so the crystal may be unstable against one.", "The hull is built from a list of measured and predicted phases of these elements, in the same method. Most of those were relaxed by a learned potential and then loosely by DFT, which in a few left the potential's cell as it was.", "In our tests the cohesive energies of 22 transition metals missed by 0.4 eV per atom on average, and a compound carries its elements' errors in proportion.", "A label such as O1 counts that element's sites, in the structure's order.", "The formation energy is relative to tetragonal In, bcc Nb and O₂ molecules.", "The gap in r²SCAN is typically 20 to 30% too narrow, by our tests."], "values": {"formation_energy_eV_per_atom": -2.455, "energy_above_hull_meV_per_atom": 55, "cohesive_energy_eV_per_atom": 5.82, "band_gap_eV": 2.53, "gap_is_direct": true, "least_direct_gap_eV": 2.53, "density_g_per_cm3": 6.09, "volume_Å3_per_atom": 12.36, "magnetic_order": "none", "dimensions_of_bonding": 3, "is_polar": false, "nearest_neighbours_Å": {"Nb–O": 1.95, "In–O": 2.12}, "neighbours": {"In": "6 O (4 at 2.12 and 2 at 2.22 Å) [InO₆ octahedron, angles 84 to 96°]", "Nb": "6 O (2 at 1.95 and 4 at 2.02 Å) [NbO₆ octahedron, angles 78 to 102°]", "O1": "1 Nb at 1.95 Å and 2 In at 2.12 Å", "O2": "2 Nb at 2.02 Å and 1 In at 2.22 Å"}, "shortest_distances_of_other_pairs_Å": {"In–In": 3.15, "Nb–Nb": 3.15, "In–Nb": 3.73}, "lowest_mixture_of_other_formulas": [{"formula": "Nb2O5", "space_group": "C2/c", "share_of_atoms": 0.583, "formation_energy_eV_per_atom": -2.889, "structure_is_from": "the Materials Project"}, {"formula": "In2O3", "space_group": "Ia-3", "share_of_atoms": 0.417, "formation_energy_eV_per_atom": -1.851, "structure_is_from": "the Materials Project"}], "energy_above_that_mixture_meV_per_atom": 1}, "measured": ["Measured on NbInO4 (P2/c): volume 11.96 Å³/atom (diffraction)."], "structure": {"cell": {"a": 6.753, "b": 6.974, "c": 3.148}, "sites": [["In", "2a", 0, 0, 0], ["Nb", "2c", 0.5, 0, 0.5], ["O", "4h", 0.2106, 0, 0.5], ["O", "4i", 0, 0.3182, 0]], "relaxed_in": "r²SCAN", "before_relaxation": {"source": "a calculated one from the Alexandria database", "space_group": "Cmmm", "cell": {"a": 6.856, "b": 7.108, "c": 3.181}, "sites": [["In", "2a", 0, 0, 0], ["Nb", "2c", 0.5, 0, 0.5], ["O", "4h", 0.2097, 0, 0.5], ["O", "4i", 0, 0.3185, 0]]}}, "notes_on_the_results": {"notes": ["Through its 6 O, In shares edges with 2 In, and corners with 8 Nb. Through its 6 O, Nb shares edges with 2 Nb, and corners with 8 In.", "The crystal lies 55 meV per atom above another structure of this formula, a measured one (COD 1524100) in space group P2/c. That structure has a formation energy of −2.510 eV per atom and 12.1 Å³ per atom, and is listed with 12 atoms in its primitive cell. On its own mesh of k-points, that structure's gap is 3.8 eV in r²SCAN.", "No moments survive from a start with parallel spins.", "The band gap is direct, at Γ."]}, "run_times": {"relaxation_and_ground_state": ["The learned potential PET-MAD, first guess at the structure, which DFT may not use (6 atoms): 11 s on 4 vCPUs (Intel Xeon).", "r²SCAN single point, 2 runs (6 atoms): 8 s (128 k-points, spin-polarised) and 8 s (512 k-points) on 4 vCPUs (AMD EPYC).", "r²SCAN relaxation (6 atoms, 128 k-points, 6 steps): 9 s on 4 vCPUs (AMD EPYC).", "r²SCAN single point with band energies, 2 runs (6 atoms, 128 k-points): 5 s (bands at 4 k-points) and 8 s (bands at 141 k-points) on 4 vCPUs (AMD EPYC).", "Together these used 3.3 vCPU-minutes."]}}